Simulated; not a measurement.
{"series": "A free film of ZrO2 with faces that come from the fluorite cube's {100}, 6 layers of cations thick, at +1.5% biaxial strain, bare", "what_changes": "the phase and its face", "about": "These values are gathered from the members' own records, and the series may have further members that aren't given here. A pair of members is compared in the methods that have both. The methods disagree on it if two put it in opposite orders, each by more than any stated margin, and it's otherwise too close to tell if one is within that margin. Signs are counted likewise. A percentage is null where the mean size is within the margin. Agreement between methods doesn't show that they're right.", "quantities": [{"quantity": "the mean surface energy of its two faces, in J/m²", "methods_and_checks": ["Single points, in VASP unless another code is named, on r²SCAN+rVV10 structures that the learned potential PET-MAD searched, at 0 K with static nuclei. One-shot HSE06 is HSE06's energy and levels on r²SCAN+rVV10's orbitals, without self-consistency. r²SCAN+rVV10's bare surface energies, as means over Wulff shapes, against 17 measured on oxides, nearly all by calorimetry on powders: 28% off on average (our mark is 25%), and 7 are too large in size; the changes between them are 79% off (mark 50%), and 37 of 49 go the right way. This missed our marks. The measurements disagree too: monoclinic ZrO2 has 3.45 J/m² by its heat of solution (Radha et al., 2009), and 1.93 by that of adsorbing water (Drazin and Castro, 2015). r²SCAN+rVV10's shifts of the outer atoms, against 18 from diffraction on TiO2, Al2O3, MgO and ZnO: 64% off on average (our mark is 40%), and 12 are too large in size; 16 of 18 have the right sign. This missed our marks. A search with twice the effort, from another seed, found a lower form, by over 0.02 J/m², in 0 of 40 bare films that keep their phase. The largest gain was 0.00 J/m², or 0% of their mean surface energy. The records give the forms so found, but a film with no such start may have missed as much."], "members": [{"member": "antipolar orthorhombic (Pbca), (001)", "note": "A film that we count as having left this phase is 0.17 J/m² lower in r²SCAN+rVV10. Any faces with which it leaves its phase are passed over, so its faces needn't be those that it has at other thicknesses. It was cut through a plane of cations, which left at least one face grooved or stepped, with its outer plane only partly filled. Its layers here are equal groups of cations in order of their heights as cut, and one may span two planes.", "r²SCAN+rVV10": 1.906, "r²SCAN": 1.651, "PBEsol": 1.508, "LDA": 1.741, "one-shot HSE06": 1.515}, {"member": "antipolar orthorhombic (Pbca), (010)", "note": "A film that we count as having left this phase is 0.14 J/m² lower in r²SCAN+rVV10. Any faces with which it leaves its phase are passed over, so its faces needn't be those that it has at other thicknesses.", "r²SCAN+rVV10": 1.827, "r²SCAN": 1.578, "PBEsol": 1.444, "LDA": 1.666, "one-shot HSE06": 1.409}, {"member": "antipolar orthorhombic (Pbca), (100)", "note": "A film that we count as having left this phase is 0.12 J/m² lower in r²SCAN+rVV10. Any faces with which it leaves its phase are passed over, so its faces needn't be those that it has at other thicknesses.", "r²SCAN+rVV10": 2.021, "r²SCAN": 1.786, "PBEsol": 1.631, "LDA": 1.845, "one-shot HSE06": 1.658, "HSE06": 1.654}, {"member": "monoclinic (P2₁/c), (001)", "r²SCAN+rVV10": 1.861, "r²SCAN": 1.618, "PBEsol": 1.57, "LDA": 1.848, "one-shot HSE06": 1.503, "HSE06": 1.503}, {"member": "monoclinic (P2₁/c), (010)", "r²SCAN+rVV10": 1.669, "r²SCAN": 1.462, "PBEsol": 1.411, "LDA": 1.675, "one-shot HSE06": 1.398, "HSE06": 1.398}, {"member": "monoclinic (P2₁/c), (100)", "r²SCAN+rVV10": 1.892, "r²SCAN": 1.678, "PBEsol": 1.546, "LDA": 1.76, "one-shot HSE06": 1.574, "HSE06": 1.572}, {"member": "non-polar orthorhombic (Pbcn), (100)", "note": "A film that we count as having left this phase is 0.41 J/m² lower in r²SCAN+rVV10. ZrO2's free Pbcn crystal isn't quite a minimum in r²SCAN+rVV10. Any faces with which it leaves its phase are passed over, so its faces needn't be those that it has at other thicknesses.", "r²SCAN+rVV10": 2.124, "r²SCAN": 1.909, "PBEsol": 1.738, "LDA": 1.939, "one-shot HSE06": 1.776, "HSE06": 1.772}, {"member": "polar orthorhombic (Pca2₁), (001)", "note": "It has left its phase, as it was cut, and its middle fits the monoclinic (P2₁/c) crystal."}, {"member": "polar orthorhombic (Pca2₁), (010)", "note": "A film that we count as having left this phase is 0.25 J/m² lower in r²SCAN+rVV10. Any faces with which it leaves its phase are passed over, so its faces needn't be those that it has at other thicknesses.", "r²SCAN+rVV10": 2.01, "r²SCAN": 1.788, "PBEsol": 1.628, "LDA": 1.836, "one-shot HSE06": 1.674, "HSE06": 1.671}, {"member": "polar orthorhombic (Pca2₁), (100)", "note": "A film that we count as having left this phase is 0.13 J/m² lower in r²SCAN+rVV10. Any faces with which it leaves its phase are passed over, so its faces needn't be those that it has at other thicknesses.", "r²SCAN+rVV10": 1.743, "r²SCAN": 1.49, "PBEsol": 1.444, "LDA": 1.718, "one-shot HSE06": 1.366, "HSE06": 1.367, "PBEsol in Quantum ESPRESSO": 1.457}, {"member": "tetragonal (P4₂/nmc), (001)", "note": "A film that we count as having left this phase is 0.13 J/m² lower in r²SCAN+rVV10. Any faces with which it leaves its phase are passed over, so its faces needn't be those that it has at other thicknesses.", "r²SCAN+rVV10": 1.624, "r²SCAN": 1.352, "PBEsol": 1.294, "LDA": 1.595, "one-shot HSE06": 1.176, "HSE06": 1.181}, {"member": "tetragonal (P4₂/nmc), (110)", "note": "It keeps its phase only while its symmetry is held.", "r²SCAN+rVV10": 2.226, "r²SCAN": 1.974, "PBEsol": 1.912, "LDA": 2.221, "one-shot HSE06": 1.889, "HSE06": 1.888}], "agreement": {"margin": 0.02, "all methods": {"on_each_member's_sign": {"agree": 11, "disagree": 0}, "on_each_pair's_order": {"agree": 46, "disagree": 4, "too_close_to_tell": 5}}, "r²SCAN against r²SCAN+rVV10": {"on_each_member's_sign": {"agree": 11, "disagree": 0}, "on_each_pair's_order": {"agree": 53, "disagree": 0, "too_close_to_tell": 2}, "mean_difference": -0.238, "mean_absolute_difference_as_percent_of_the_mean_size": 12.5, "mean_absolute_difference_in_changes_between_members_as_percent_of_their_mean_size": 11.1}, "PBEsol against r²SCAN+rVV10": {"on_each_member's_sign": {"agree": 11, "disagree": 0}, "on_each_pair's_order": {"agree": 50, "disagree": 2, "too_close_to_tell": 3}, "mean_difference": -0.343, "mean_absolute_difference_as_percent_of_the_mean_size": 18.1, "mean_absolute_difference_in_changes_between_members_as_percent_of_their_mean_size": 25.5}, "LDA against r²SCAN+rVV10": {"on_each_member's_sign": {"agree": 11, "disagree": 0}, "on_each_pair's_order": {"agree": 47, "disagree": 3, "too_close_to_tell": 5}, "mean_difference": -0.0963, "mean_absolute_difference_as_percent_of_the_mean_size": 5.1, "mean_absolute_difference_in_changes_between_members_as_percent_of_their_mean_size": 41.7}, "one-shot HSE06 against r²SCAN+rVV10": {"on_each_member's_sign": {"agree": 11, "disagree": 0}, "on_each_pair's_order": {"agree": 50, "disagree": 1, "too_close_to_tell": 4}, "mean_difference": -0.36, "mean_absolute_difference_as_percent_of_the_mean_size": 19.0, "mean_absolute_difference_in_changes_between_members_as_percent_of_their_mean_size": 25.4}, "HSE06 against r²SCAN+rVV10": {"on_each_member's_sign": {"agree": 9, "disagree": 0}, "on_each_pair's_order": {"agree": 34, "disagree": 1, "too_close_to_tell": 1}, "mean_difference": -0.352, "mean_absolute_difference_as_percent_of_the_mean_size": 18.4, "mean_absolute_difference_in_changes_between_members_as_percent_of_their_mean_size": 20.8}}}, {"quantity": "the film's energy over the compound's usual crystal, in meV per cation", "methods_and_checks": ["Single points, in VASP unless another code is named, on r²SCAN+rVV10 structures that the learned potential PET-MAD searched, at 0 K with static nuclei. One-shot HSE06 is HSE06's energy and levels on r²SCAN+rVV10's orbitals, without self-consistency. r²SCAN+rVV10's bare surface energies, as means over Wulff shapes, against 17 measured on oxides, nearly all by calorimetry on powders: 28% off on average (our mark is 25%), and 7 are too large in size; the changes between them are 79% off (mark 50%), and 37 of 49 go the right way. This missed our marks. The measurements disagree too: monoclinic ZrO2 has 3.45 J/m² by its heat of solution (Radha et al., 2009), and 1.93 by that of adsorbing water (Drazin and Castro, 2015). r²SCAN+rVV10's shifts of the outer atoms, against 18 from diffraction on TiO2, Al2O3, MgO and ZnO: 64% off on average (our mark is 40%), and 12 are too large in size; 16 of 18 have the right sign. This missed our marks. A search with twice the effort, from another seed, found a lower form, by over 0.02 J/m², in 0 of 40 bare films that keep their phase. The largest gain was 0.00 J/m², or 0% of their mean surface energy. The records give the forms so found, but a film with no such start may have missed as much."], "members": [{"member": "antipolar orthorhombic (Pbca), (001)", "note": "A film that we count as having left this phase is 0.17 J/m² lower in r²SCAN+rVV10. Any faces with which it leaves its phase are passed over, so its faces needn't be those that it has at other thicknesses. It was cut through a plane of cations, which left at least one face grooved or stepped, with its outer plane only partly filled. Its layers here are equal groups of cations in order of their heights as cut, and one may span two planes.", "r²SCAN+rVV10": 584.4, "r²SCAN": 525.0, "PBEsol": 497.0, "LDA": 568.1, "one-shot HSE06": 512.3}, {"member": "antipolar orthorhombic (Pbca), (010)", "note": "A film that we count as having left this phase is 0.14 J/m² lower in r²SCAN+rVV10. Any faces with which it leaves its phase are passed over, so its faces needn't be those that it has at other thicknesses.", "r²SCAN+rVV10": 541.0, "r²SCAN": 485.3, "PBEsol": 460.6, "LDA": 524.7, "one-shot HSE06": 461.5}, {"member": "antipolar orthorhombic (Pbca), (100)", "note": "A film that we count as having left this phase is 0.12 J/m² lower in r²SCAN+rVV10. Any faces with which it leaves its phase are passed over, so its faces needn't be those that it has at other thicknesses.", "r²SCAN+rVV10": 619.6, "r²SCAN": 565.8, "PBEsol": 533.2, "LDA": 598.0, "one-shot HSE06": 554.7, "HSE06": 554.2}, {"member": "monoclinic (P2₁/c), (001)", "r²SCAN+rVV10": 555.3, "r²SCAN": 481.0, "PBEsol": 476.5, "LDA": 573.7, "one-shot HSE06": 458.1, "HSE06": 457.7}, {"member": "monoclinic (P2₁/c), (010)", "r²SCAN+rVV10": 489.0, "r²SCAN": 423.7, "PBEsol": 417.9, "LDA": 505.7, "one-shot HSE06": 407.8, "HSE06": 407.8}, {"member": "monoclinic (P2₁/c), (100)", "r²SCAN+rVV10": 579.5, "r²SCAN": 510.4, "PBEsol": 480.6, "LDA": 562.2, "one-shot HSE06": 489.0, "HSE06": 488.2}, {"member": "non-polar orthorhombic (Pbcn), (100)", "note": "A film that we count as having left this phase is 0.41 J/m² lower in r²SCAN+rVV10. ZrO2's free Pbcn crystal isn't quite a minimum in r²SCAN+rVV10. Any faces with which it leaves its phase are passed over, so its faces needn't be those that it has at other thicknesses.", "r²SCAN+rVV10": 807.8, "r²SCAN": 717.9, "PBEsol": 704.1, "LDA": 816.2, "one-shot HSE06": 654.7, "HSE06": 657.5}, {"member": "polar orthorhombic (Pca2₁), (001)", "note": "It has left its phase, as it was cut, and its middle fits the monoclinic (P2₁/c) crystal.", "r²SCAN+rVV10": 551.5, "r²SCAN": 479.6, "PBEsol": 472.5, "LDA": 564.9, "one-shot HSE06": 457.0, "HSE06": 456.7}, {"member": "polar orthorhombic (Pca2₁), (010)", "note": "A film that we count as having left this phase is 0.25 J/m² lower in r²SCAN+rVV10. Any faces with which it leaves its phase are passed over, so its faces needn't be those that it has at other thicknesses.", "r²SCAN+rVV10": 630.0, "r²SCAN": 574.9, "PBEsol": 543.3, "LDA": 610.0, "one-shot HSE06": 563.5, "HSE06": 562.9}, {"member": "polar orthorhombic (Pca2₁), (100)", "note": "A film that we count as having left this phase is 0.13 J/m² lower in r²SCAN+rVV10. Any faces with which it leaves its phase are passed over, so its faces needn't be those that it has at other thicknesses.", "r²SCAN+rVV10": 535.6, "r²SCAN": 475.1, "PBEsol": 476.1, "LDA": 558.3, "one-shot HSE06": 463.2, "HSE06": 463.4}, {"member": "tetragonal (P4₂/nmc), (001)", "note": "A film that we count as having left this phase is 0.13 J/m² lower in r²SCAN+rVV10. Any faces with which it leaves its phase are passed over, so its faces needn't be those that it has at other thicknesses.", "r²SCAN+rVV10": 538.0, "r²SCAN": 474.3, "PBEsol": 472.1, "LDA": 557.2, "one-shot HSE06": 457.1, "HSE06": 457.0}, {"member": "tetragonal (P4₂/nmc), (110)", "note": "It keeps its phase only while its symmetry is held.", "r²SCAN+rVV10": 710.8, "r²SCAN": 650.6, "PBEsol": 647.3, "LDA": 735.3, "one-shot HSE06": 654.7, "HSE06": 653.5}], "agreement": {"margin": 3.0, "all methods": {"on_each_member's_sign": {"agree": 12, "disagree": 0}, "on_each_pair's_order": {"agree": 52, "disagree": 8, "too_close_to_tell": 6}}, "r²SCAN against r²SCAN+rVV10": {"on_each_member's_sign": {"agree": 12, "disagree": 0}, "on_each_pair's_order": {"agree": 61, "disagree": 2, "too_close_to_tell": 3}, "mean_difference": -64.9, "mean_absolute_difference_as_percent_of_the_mean_size": 10.9, "mean_absolute_difference_in_changes_between_members_as_percent_of_their_mean_size": 12.0}, "PBEsol against r²SCAN+rVV10": {"on_each_member's_sign": {"agree": 12, "disagree": 0}, "on_each_pair's_order": {"agree": 60, "disagree": 2, "too_close_to_tell": 4}, "mean_difference": -80.1, "mean_absolute_difference_as_percent_of_the_mean_size": 13.5, "mean_absolute_difference_in_changes_between_members_as_percent_of_their_mean_size": 16.9}, "LDA against r²SCAN+rVV10": {"on_each_member's_sign": {"agree": 12, "disagree": 0}, "on_each_pair's_order": {"agree": 60, "disagree": 3, "too_close_to_tell": 3}, "mean_difference": 2.65, "mean_absolute_difference_as_percent_of_the_mean_size": 3.0, "mean_absolute_difference_in_changes_between_members_as_percent_of_their_mean_size": 22.8}, "one-shot HSE06 against r²SCAN+rVV10": {"on_each_member's_sign": {"agree": 12, "disagree": 0}, "on_each_pair's_order": {"agree": 55, "disagree": 4, "too_close_to_tell": 7}, "mean_difference": -84.1, "mean_absolute_difference_as_percent_of_the_mean_size": 14.1, "mean_absolute_difference_in_changes_between_members_as_percent_of_their_mean_size": 26.8}, "HSE06 against r²SCAN+rVV10": {"on_each_member's_sign": {"agree": 10, "disagree": 0}, "on_each_pair's_order": {"agree": 39, "disagree": 2, "too_close_to_tell": 4}, "mean_difference": -85.8, "mean_absolute_difference_as_percent_of_the_mean_size": 14.3, "mean_absolute_difference_in_changes_between_members_as_percent_of_their_mean_size": 26.3}}}, {"quantity": "the film's gap, in eV", "methods_and_checks": ["Single points, in VASP unless another code is named, on r²SCAN+rVV10 structures that the learned potential PET-MAD searched, at 0 K with static nuclei. One-shot HSE06 is HSE06's energy and levels on r²SCAN+rVV10's orbitals, without self-consistency. The crystals' ionisation energies in HSE06, one-shot or self-consistent, against 9 from photoemission on oxides and GaN: 7% off on average (our mark is 10%), and 3 are too large in size; the changes between them are 71% off (mark 50%), and 24 of 27 go the right way. This missed our marks. A search with twice the effort, from another seed, found a lower form, by over 0.02 J/m², in 0 of 40 bare films that keep their phase. The largest gain was 0.00 J/m², or 0% of their mean surface energy. The records give the forms so found, but a film with no such start may have missed as much. One-shot gaps are wider than self-consistent ones by 10% in TiO2, 32% in CeO2, and within 5% of them in our other compounds that had both."], "members": [{"member": "antipolar orthorhombic (Pbca), (001)", "note": "A film that we count as having left this phase is 0.17 J/m² lower in r²SCAN+rVV10. Any faces with which it leaves its phase are passed over, so its faces needn't be those that it has at other thicknesses. It was cut through a plane of cations, which left at least one face grooved or stepped, with its outer plane only partly filled. Its layers here are equal groups of cations in order of their heights as cut, and one may span two planes.", "r²SCAN+rVV10": 3.72, "one-shot HSE06": 4.89}, {"member": "antipolar orthorhombic (Pbca), (010)", "note": "A film that we count as having left this phase is 0.14 J/m² lower in r²SCAN+rVV10. Any faces with which it leaves its phase are passed over, so its faces needn't be those that it has at other thicknesses.", "r²SCAN+rVV10": 3.63, "one-shot HSE06": 4.86}, {"member": "antipolar orthorhombic (Pbca), (100)", "note": "A film that we count as having left this phase is 0.12 J/m² lower in r²SCAN+rVV10. Any faces with which it leaves its phase are passed over, so its faces needn't be those that it has at other thicknesses.", "r²SCAN+rVV10": 3.93, "one-shot HSE06": 5.14, "HSE06": 5.01}, {"member": "monoclinic (P2₁/c), (001)", "r²SCAN+rVV10": 3.92, "one-shot HSE06": 5.13, "HSE06": 5.01}, {"member": "monoclinic (P2₁/c), (010)", "r²SCAN+rVV10": 3.95, "one-shot HSE06": 5.16, "HSE06": 5.06}, {"member": "monoclinic (P2₁/c), (100)", "r²SCAN+rVV10": 3.88, "one-shot HSE06": 5.04, "HSE06": 4.92}, {"member": "non-polar orthorhombic (Pbcn), (100)", "note": "A film that we count as having left this phase is 0.41 J/m² lower in r²SCAN+rVV10. ZrO2's free Pbcn crystal isn't quite a minimum in r²SCAN+rVV10. Any faces with which it leaves its phase are passed over, so its faces needn't be those that it has at other thicknesses.", "r²SCAN+rVV10": 4.65, "one-shot HSE06": 5.74, "HSE06": 5.66}, {"member": "polar orthorhombic (Pca2₁), (001)", "note": "It has left its phase, as it was cut, and its middle fits the monoclinic (P2₁/c) crystal.", "r²SCAN+rVV10": 3.91, "one-shot HSE06": 5.11, "HSE06": 4.99}, {"member": "polar orthorhombic (Pca2₁), (010)", "note": "A film that we count as having left this phase is 0.25 J/m² lower in r²SCAN+rVV10. Any faces with which it leaves its phase are passed over, so its faces needn't be those that it has at other thicknesses.", "r²SCAN+rVV10": 3.98, "one-shot HSE06": 5.16, "HSE06": 5.05}, {"member": "polar orthorhombic (Pca2₁), (100)", "note": "A film that we count as having left this phase is 0.13 J/m² lower in r²SCAN+rVV10. Any faces with which it leaves its phase are passed over, so its faces needn't be those that it has at other thicknesses.", "r²SCAN+rVV10": 3.91, "one-shot HSE06": 5.11, "HSE06": 4.99}, {"member": "tetragonal (P4₂/nmc), (001)", "note": "A film that we count as having left this phase is 0.13 J/m² lower in r²SCAN+rVV10. Any faces with which it leaves its phase are passed over, so its faces needn't be those that it has at other thicknesses.", "r²SCAN+rVV10": 4.01, "one-shot HSE06": 5.28, "HSE06": 5.12}, {"member": "tetragonal (P4₂/nmc), (110)", "note": "It keeps its phase only while its symmetry is held.", "r²SCAN+rVV10": 3.43, "one-shot HSE06": 4.65, "HSE06": 4.52}], "agreement": {"margin": 0.05, "all methods": {"on_each_member's_sign": {"agree": 12, "disagree": 0}, "on_each_pair's_order": {"agree": 45, "disagree": 0, "too_close_to_tell": 21}}, "one-shot HSE06 against r²SCAN+rVV10": {"on_each_member's_sign": {"agree": 12, "disagree": 0}, "on_each_pair's_order": {"agree": 45, "disagree": 0, "too_close_to_tell": 21}, "mean_difference": 1.2, "mean_absolute_difference_as_percent_of_the_mean_size": 30.6, "mean_absolute_difference_in_changes_between_members_as_percent_of_their_mean_size": 16.5}, "HSE06 against r²SCAN+rVV10": {"on_each_member's_sign": {"agree": 10, "disagree": 0}, "on_each_pair's_order": {"agree": 27, "disagree": 0, "too_close_to_tell": 18}, "mean_difference": 1.08, "mean_absolute_difference_as_percent_of_the_mean_size": 27.2, "mean_absolute_difference_in_changes_between_members_as_percent_of_their_mean_size": 12.3}}}, {"quantity": "the crystal's ionisation energy through the film's faces, as their mean, in eV", "methods_and_checks": ["Single points, in VASP unless another code is named, on r²SCAN+rVV10 structures that the learned potential PET-MAD searched, at 0 K with static nuclei. One-shot HSE06 is HSE06's energy and levels on r²SCAN+rVV10's orbitals, without self-consistency. The crystals' ionisation energies in HSE06, one-shot or self-consistent, against 9 from photoemission on oxides and GaN: 7% off on average (our mark is 10%), and 3 are too large in size; the changes between them are 71% off (mark 50%), and 24 of 27 go the right way. This missed our marks. A search with twice the effort, from another seed, found a lower form, by over 0.02 J/m², in 0 of 40 bare films that keep their phase. The largest gain was 0.00 J/m², or 0% of their mean surface energy. The records give the forms so found, but a film with no such start may have missed as much. One-shot gaps are wider than self-consistent ones by 10% in TiO2, 32% in CeO2, and within 5% of them in our other compounds that had both."], "members": [{"member": "antipolar orthorhombic (Pbca), (001)", "note": "A film that we count as having left this phase is 0.17 J/m² lower in r²SCAN+rVV10. Any faces with which it leaves its phase are passed over, so its faces needn't be those that it has at other thicknesses. It was cut through a plane of cations, which left at least one face grooved or stepped, with its outer plane only partly filled. Its layers here are equal groups of cations in order of their heights as cut, and one may span two planes.", "r²SCAN+rVV10": 7.7, "one-shot HSE06": 8.45}, {"member": "antipolar orthorhombic (Pbca), (010)", "note": "A film that we count as having left this phase is 0.14 J/m² lower in r²SCAN+rVV10. Any faces with which it leaves its phase are passed over, so its faces needn't be those that it has at other thicknesses.", "r²SCAN+rVV10": 8.75, "one-shot HSE06": 9.51}, {"member": "antipolar orthorhombic (Pbca), (100)", "note": "A film that we count as having left this phase is 0.12 J/m² lower in r²SCAN+rVV10. Any faces with which it leaves its phase are passed over, so its faces needn't be those that it has at other thicknesses.", "r²SCAN+rVV10": 7.87, "one-shot HSE06": 8.62, "HSE06": 8.63}, {"member": "monoclinic (P2₁/c), (001)", "r²SCAN+rVV10": 7.51, "one-shot HSE06": 8.24, "HSE06": 8.2}, {"member": "monoclinic (P2₁/c), (010)", "r²SCAN+rVV10": 8.04, "one-shot HSE06": 8.77, "HSE06": 8.78}, {"member": "monoclinic (P2₁/c), (100)", "r²SCAN+rVV10": 7.83, "one-shot HSE06": 8.56, "HSE06": 8.58}, {"member": "non-polar orthorhombic (Pbcn), (100)", "note": "A film that we count as having left this phase is 0.41 J/m² lower in r²SCAN+rVV10. ZrO2's free Pbcn crystal isn't quite a minimum in r²SCAN+rVV10. Any faces with which it leaves its phase are passed over, so its faces needn't be those that it has at other thicknesses.", "r²SCAN+rVV10": 7.79, "one-shot HSE06": 8.55, "HSE06": 8.55}, {"member": "polar orthorhombic (Pca2₁), (001)", "note": "It has left its phase, as it was cut, and its middle fits the monoclinic (P2₁/c) crystal."}, {"member": "polar orthorhombic (Pca2₁), (010)", "note": "A film that we count as having left this phase is 0.25 J/m² lower in r²SCAN+rVV10. Any faces with which it leaves its phase are passed over, so its faces needn't be those that it has at other thicknesses.", "r²SCAN+rVV10": 7.77, "one-shot HSE06": 8.52, "HSE06": 8.53}, {"member": "polar orthorhombic (Pca2₁), (100)", "note": "A film that we count as having left this phase is 0.13 J/m² lower in r²SCAN+rVV10. Any faces with which it leaves its phase are passed over, so its faces needn't be those that it has at other thicknesses.", "r²SCAN+rVV10": 7.69, "one-shot HSE06": 8.43, "HSE06": 8.44}, {"member": "tetragonal (P4₂/nmc), (001)", "note": "A film that we count as having left this phase is 0.13 J/m² lower in r²SCAN+rVV10. Any faces with which it leaves its phase are passed over, so its faces needn't be those that it has at other thicknesses.", "r²SCAN+rVV10": 7.85, "one-shot HSE06": 8.58, "HSE06": 8.59}, {"member": "tetragonal (P4₂/nmc), (110)", "note": "It keeps its phase only while its symmetry is held.", "r²SCAN+rVV10": 7.97, "one-shot HSE06": 8.68, "HSE06": 8.69}], "agreement": {"margin": 0.05, "all methods": {"on_each_member's_sign": {"agree": 11, "disagree": 0}, "on_each_pair's_order": {"agree": 47, "disagree": 0, "too_close_to_tell": 8}}, "one-shot HSE06 against r²SCAN+rVV10": {"on_each_member's_sign": {"agree": 11, "disagree": 0}, "on_each_pair's_order": {"agree": 47, "disagree": 0, "too_close_to_tell": 8}, "mean_difference": 0.74, "mean_absolute_difference_as_percent_of_the_mean_size": 9.4, "mean_absolute_difference_in_changes_between_members_as_percent_of_their_mean_size": 5.7}, "HSE06 against r²SCAN+rVV10": {"on_each_member's_sign": {"agree": 9, "disagree": 0}, "on_each_pair's_order": {"agree": 29, "disagree": 0, "too_close_to_tell": 7}, "mean_difference": 0.741, "mean_absolute_difference_as_percent_of_the_mean_size": 9.5, "mean_absolute_difference_in_changes_between_members_as_percent_of_their_mean_size": 14.0}}}, {"quantity": "the mean surface stress, in N/m", "methods_and_checks": ["Single points, in VASP unless another code is named, on r²SCAN+rVV10 structures that the learned potential PET-MAD searched, at 0 K with static nuclei. One-shot HSE06 is HSE06's energy and levels on r²SCAN+rVV10's orbitals, without self-consistency. It hasn't been checked against measurements. A search with twice the effort, from another seed, found a lower form, by over 0.02 J/m², in 0 of 40 bare films that keep their phase. The largest gain was 0.00 J/m², or 0% of their mean surface energy. The records give the forms so found, but a film with no such start may have missed as much."], "members": [{"member": "antipolar orthorhombic (Pbca), (001)", "note": "A film that we count as having left this phase is 0.17 J/m² lower in r²SCAN+rVV10. Any faces with which it leaves its phase are passed over, so its faces needn't be those that it has at other thicknesses. It was cut through a plane of cations, which left at least one face grooved or stepped, with its outer plane only partly filled. Its layers here are equal groups of cations in order of their heights as cut, and one may span two planes.", "r²SCAN+rVV10": -0.58}, {"member": "antipolar orthorhombic (Pbca), (010)", "note": "A film that we count as having left this phase is 0.14 J/m² lower in r²SCAN+rVV10. Any faces with which it leaves its phase are passed over, so its faces needn't be those that it has at other thicknesses.", "r²SCAN+rVV10": -2.92}, {"member": "antipolar orthorhombic (Pbca), (100)", "note": "A film that we count as having left this phase is 0.12 J/m² lower in r²SCAN+rVV10. Any faces with which it leaves its phase are passed over, so its faces needn't be those that it has at other thicknesses.", "r²SCAN+rVV10": -1.38}, {"member": "monoclinic (P2₁/c), (001)", "r²SCAN+rVV10": 2.35}, {"member": "monoclinic (P2₁/c), (010)", "r²SCAN+rVV10": 4.83}, {"member": "monoclinic (P2₁/c), (100)", "r²SCAN+rVV10": -0.19}, {"member": "non-polar orthorhombic (Pbcn), (100)", "note": "A film that we count as having left this phase is 0.41 J/m² lower in r²SCAN+rVV10. ZrO2's free Pbcn crystal isn't quite a minimum in r²SCAN+rVV10. Any faces with which it leaves its phase are passed over, so its faces needn't be those that it has at other thicknesses.", "r²SCAN+rVV10": -2.08}, {"member": "polar orthorhombic (Pca2₁), (001)", "note": "It has left its phase, as it was cut, and its middle fits the monoclinic (P2₁/c) crystal."}, {"member": "polar orthorhombic (Pca2₁), (010)", "note": "A film that we count as having left this phase is 0.25 J/m² lower in r²SCAN+rVV10. Any faces with which it leaves its phase are passed over, so its faces needn't be those that it has at other thicknesses.", "r²SCAN+rVV10": -0.76}, {"member": "polar orthorhombic (Pca2₁), (100)", "note": "A film that we count as having left this phase is 0.13 J/m² lower in r²SCAN+rVV10. Any faces with which it leaves its phase are passed over, so its faces needn't be those that it has at other thicknesses.", "r²SCAN+rVV10": 1.03}, {"member": "tetragonal (P4₂/nmc), (001)", "note": "A film that we count as having left this phase is 0.13 J/m² lower in r²SCAN+rVV10. Any faces with which it leaves its phase are passed over, so its faces needn't be those that it has at other thicknesses.", "r²SCAN+rVV10": -1.51}, {"member": "tetragonal (P4₂/nmc), (110)", "note": "It keeps its phase only while its symmetry is held.", "r²SCAN+rVV10": 5.1}]}, {"quantity": "the polar shift in the film's middle, as a percentage of the crystal's", "methods_and_checks": ["Single points, in VASP unless another code is named, on r²SCAN+rVV10 structures that the learned potential PET-MAD searched, at 0 K with static nuclei. One-shot HSE06 is HSE06's energy and levels on r²SCAN+rVV10's orbitals, without self-consistency. It hasn't been checked against measurements. A search with twice the effort, from another seed, found a lower form, by over 0.02 J/m², in 0 of 40 bare films that keep their phase. The largest gain was 0.00 J/m², or 0% of their mean surface energy. The records give the forms so found, but a film with no such start may have missed as much."], "members": [{"member": "polar orthorhombic (Pca2₁), (001)", "note": "It has left its phase, as it was cut, and its middle fits the monoclinic (P2₁/c) crystal."}, {"member": "polar orthorhombic (Pca2₁), (010)", "note": "A film that we count as having left this phase is 0.25 J/m² lower in r²SCAN+rVV10. Any faces with which it leaves its phase are passed over, so its faces needn't be those that it has at other thicknesses.", "r²SCAN+rVV10": 109.0}, {"member": "polar orthorhombic (Pca2₁), (100)", "note": "A film that we count as having left this phase is 0.13 J/m² lower in r²SCAN+rVV10. Any faces with which it leaves its phase are passed over, so its faces needn't be those that it has at other thicknesses.", "r²SCAN+rVV10": 78.0}]}]}